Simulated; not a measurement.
{"property": "capture of carriers at a defect's level", "host": "β-Si₃N₄", "formula": "Si3N4", "space_group": "P6_3/m", "defect": "C on a site of N next to a vacancy of N", "symbol": "C_N–v_N", "level": "(-1/-2)", "lies_on": "site 1 of N's 2 kinds (3 Si at a mean 1.73 Å in the crystal) and site 2 of N's 2 kinds (3 Si at a mean 1.74 Å in the crystal)", "method": "Every value is calculated by DFT, and not measured, in our plane-wave PAW DFT code. Each is under its method's name: the screened hybrid HSE06; DD-r²SCAN, which is r²SCAN with a share of 1/ε∞ = 0.248 of unscreened exact exchange; the middle-range hybrid HISS; or plain r²SCAN, whose gap is too narrow. The cell has 168 sites, on r²SCAN's lattice, with one mean-value k-point and smooth cutoffs centred on 480 eV (HSE06 and HISS) and 510 eV (DD-r²SCAN and r²SCAN). Each charge's start came from a search of many sites, shapes and spins in r²SCAN and HSE06, on an earlier build. HSE06 relaxed those starts. To find two states that a downhill path joins, one charge's structure is then given the other charge and relaxed. Each method relaxed both states at those spins, and followed each along the line through the minima, with closed shells kept unpolarised. Lower electronic states were searched for at both minima's structures, and not at the other points. The points take a looser SCF tolerance than the default, which moved a test's energy by under 0.2 meV. Where the carrier leaves its orbital on the defect, the difference of the two curves is extended as a straight line. Levels have Kumagai and Oba's correction (Phys. Rev. B 89, 195205), and count from that method's own band edges. The ions beyond the cell are added, as a second vibration that a point charge displaces, to the relaxation energies, Huang–Rhys factors, light, barriers and cross-sections. Cross-sections follow Alkauskas, Yan and Van de Walle (Phys. Rev. B 90, 075202), on each method's anharmonic curves. All take HSE06's electron–phonon coupling with the bands within 26 meV of the edge, uncorrected for the cell's charge, and a point charge's Sommerfeld factor at HSE06's harmonic mean mass. That analysis is by our own code. There is no spin–orbit coupling, dispersion term, vibrational entropy or narrowing of the gap by vibrations.", "lab_check": {"result": "This kind missed most of the marks that were set before it was compared with measurements. Only its levels passed. The figures are HSE06's, mostly for Si, Ge and GaN, and no gate oxide or silicon nitride was checked.", "levels": "Passed in HSE06 and DD-r²SCAN, and missed in the other two. 55 of 57 were found, and missed by 0.13 eV on average (10% of the gap), and by up to 0.67. DD-r²SCAN's missed by 0.13, HISS's by 0.18 and r²SCAN's by 0.28. Differences within a host missed by 0.14 eV, which is 90% of their mean size, though those over 0.2 eV had the right sign in 93% of pairs. The only three in oxides (Ga₂O₃ and ZnO) were all about 0.4 eV too shallow (34 to 71% of their depth). HSE06's gaps of GaN and AlN are 8% too narrow, and the other hybrids' 5 to 16% too wide. Oxides' gaps may be further off.", "relaxation_energies": "Missed. 20 were too large by 0.17 eV on average (53% of the measured mean), as an offset and not a factor, and the other hybrids' were larger still. In GaN about 0.07 eV of that comes from how the measured ones are defined. Changes within a host were good to 28%, and those over 0.1 eV had the right sign in 96% of pairs. Ten phonon energies were 37% too low, largely as they leave out the ions beyond the cell.", "light": "Missed. All 16 energies were too low, by 0.45 eV on average (17%; DD-r²SCAN's missed by 12% and HISS's by 11%) and by up to 1.3 in ZnO, though changes over 0.2 eV within a host all had the right sign. Ten widths in GaN were within 11% on average, but their order was unreliable.", "cross_sections": "Missed badly. 30 of 44 got a value. The 16 that release under three times their relaxation energy were off by a median factor of 10, and by up to 10⁵. The other 14 were off by a median factor of about 6,000, and by up to 10¹⁰ or more, nearly all too low, as were all 7 at attractive centres.", "barriers": "Missed. The cross-sections' own had a value for only 11, which missed by 0.02 eV on average, or as much as their size. Of the 16 classical barriers on the curves, 8 were under 0.1 eV, and the rest were 0.12 to 2.3 eV. So a high barrier or a small cross-section here doesn't show that the real capture is slow."}, "known_error": "A random sample, of 69 levels of 25 defects, was repeated in HSE06 in a cell about twice as large, at one k-point. In gaps over 2 eV the levels moved by 0.3% of the gap on average, the relaxation energies by 1.5% of their mean and the barriers by 5% of theirs. In narrower gaps those were 1.3%, 7% and 27%, the last mostly in a few cases. Cross-sections typically moved under twofold, but at worst by over 10⁵ (in Ge). By the later, fuller set of those repeats, about one in nine distances between the minima, and one in seven Huang–Rhys factors, moved by 10% or more. Searching 26 crossings in all coordinates changed their barriers by about 20% of their mean, and lowered 5 by over 0.1 eV. In a small cell, VASP's HSE06 repeated 172 sums of the two relaxation energies to 0.3% of their mean in the wider gaps, and to 0.5% in the narrower. In one more it ended in another electronic state, and was 55% higher. A barrier that rests on an extended curve is rough. Searching 61 defects again, with three times the random moves, found a lower state at 7 of their 183 stable charges (4%).", "definitions": "Q is the mass-weighted distance along the straight line from the higher charge's minimum (x = 0) to the lower's (x = 1). A charge's relaxation energy is its energy at the other's structure above its own minimum. Its phonon energy is from the cell's curvature along Q about that minimum, and its Huang–Rhys factor counts the phonons in its relaxation. A barrier on the curves is the least classical energy at which the two states meet, with the carrier at its band's edge. Tunnelling or a crossing off the line can make a real activation energy far lower, and a repulsive centre's field adds to it. Marcus's is (released − λ)²/4λ, for the mean relaxation energy λ, where the two are within twofold. A capture is inverted if it releases more than the final charge's relaxation energy. Light's energies are vertical ones, between the level and that band's edge. They're given where they lie in the gap and both charges keep the carrier on the defect, and don't show that it glows. A width is at half height, for a Gaussian. It takes one vibration along the line for all those in the cell, and so is narrower than they would give wherever soft and stiff ones both take part. A cross-section is for direct capture by many phonons alone, into one final structure, and is the coefficient over √(3kT/m), with the density-of-states mass. It leaves out capture through excited or hydrogen-like states, other vibrations, Auger capture and light, so a real one can be far larger. The carrier is taken to be in its band, though many oxides trap holes by themselves. A host's atom between the sites, with an empty site beside it, has sometimes just swung aside by about 1 Å, with its bonds whole. A small v is a vacancy.", "notes_with_values_in_HSE06_unless_they_name_another_method": ["Some of these results are doubtful; see the notes after them."], "band_gap_eV": {"HSE06": 5.77, "DD-r²SCAN": 6.95, "HISS": 6.62, "r²SCAN": 4.99}, "level_above_valence_band_eV": {"HSE06": 3.87, "DD-r²SCAN": 4.57, "HISS": 4.49, "r²SCAN": 3.33}, "distance_between_the_minima_u½Å": {"HSE06": 2.36, "DD-r²SCAN": 2.54, "HISS": 2.55, "r²SCAN": 2.42}, "longest_move_of_an_atom_Å": {"HSE06": 0.31, "DD-r²SCAN": 0.35, "HISS": 0.36, "r²SCAN": 0.32}, "part_of_each_relaxation_energy_from_ions_beyond_the_cell_eV": 0.21, "states": [{"charge": -1, "net_spin_μB": 1, "structure_in_HSE06": "One C lies on a 3-fold site of N, with 3 Si at 1.78 Å. A 3-fold site of N is empty, 2.54 Å from the C.", "relaxation_energy_eV": {"HSE06": 1.08, "DD-r²SCAN": 1.2, "HISS": 1.24, "r²SCAN": 1.07}, "phonon_energy_meV": {"HSE06": 36, "DD-r²SCAN": 37, "HISS": 37, "r²SCAN": 35}, "Huang_Rhys_factor": {"HSE06": 26.0, "DD-r²SCAN": 29.0, "HISS": 29.0, "r²SCAN": 26.0}}, {"charge": -2, "net_spin_μB": 0, "structure_in_HSE06": "One C lies on a 3-fold site of N, with 3 Si at 1.77 to 1.79 Å. A 3-fold site of N is empty, 2.56 Å from the C. Of the host's other atoms, these have drawn together: Si–Si from 3.00 to 2.51 Å and Si–Si from 3.00 to 2.42 Å.", "relaxation_energy_eV": {"HSE06": 1.07, "DD-r²SCAN": 1.17, "HISS": 1.2, "r²SCAN": 1.06}, "phonon_energy_meV": {"HSE06": 41, "DD-r²SCAN": 41, "HISS": 42, "r²SCAN": 40}, "Huang_Rhys_factor": {"HSE06": 23.0, "DD-r²SCAN": 25.0, "HISS": 25.0, "r²SCAN": 23.0}}], "electron_capture": {"reaction": "C_N–v_N(-1) + e⁻ → C_N–v_N(-2)", "centre": "repulsive", "energy_released_eV": {"HSE06": 1.9, "DD-r²SCAN": 2.38, "HISS": 2.14, "r²SCAN": 1.66}, "Marcus's_barrier_eV": {"HSE06": 0.16, "DD-r²SCAN": 0.3, "HISS": 0.17, "r²SCAN": 0.08}, "emitted_light_eV": {"HSE06": 0.83, "DD-r²SCAN": 1.21, "HISS": 0.93, "r²SCAN": 0.6}, "its_width_at_0_K_eV": {"HSE06": 0.53, "DD-r²SCAN": 0.53, "HISS": 0.54}, "absorbed_light_that_frees_the_carrier_eV": {"HSE06": 2.98, "DD-r²SCAN": 3.58, "HISS": 3.37, "r²SCAN": 2.73}, "doubts_on_the_cross_section": "With the coupling at C_N–v_N(-1) instead, HSE06 gives 5.4e-22 cm².", "direct_multiphonon_cross_section_at_300_K_cm²": {"HSE06": 1.6e-19, "DD-r²SCAN": 2.4e-21, "HISS": 6.2e-20, "r²SCAN": 1.1e-18}, "its_range_among_the_hybrids_in_decades": 1.8, "in_HSE06": {"coupling_eV_per_u½Å": 0.024, "coupling_taken_at": "C_N–v_N(-2)", "Sommerfeld_factor_at_300_K": 0.0019, "coefficient_at_300_K_cm³_per_s": 2.2e-12, "cross_section_cm²": {"150 K": 1.4e-20, "450 K": 6.5e-19}, "its_activation_energy_near_300_K_eV": 0.09}}, "hole_capture": {"reaction": "C_N–v_N(-2) + h⁺ → C_N–v_N(-1)", "centre": "attractive", "energy_released_eV": {"HSE06": 3.87, "DD-r²SCAN": 4.57, "HISS": 4.49, "r²SCAN": 3.33}, "barrier_rests_on_an_extended_curve_in": "HSE06, DD-r²SCAN, HISS and r²SCAN", "barrier_on_the_curves_eV": {"HSE06": "over 2.5", "DD-r²SCAN": "over 2.5", "HISS": "over 2.5"}, "Marcus's_barrier_eV": {"HSE06": 1.81, "DD-r²SCAN": 2.42, "HISS": 2.19, "r²SCAN": 1.2}, "emitted_light_eV": {"HSE06": 2.79, "DD-r²SCAN": 3.37, "HISS": 3.25, "r²SCAN": 2.26}, "its_width_at_0_K_eV": {"HSE06": 0.56, "DD-r²SCAN": 0.57, "HISS": 0.58, "r²SCAN": 0.55}, "absorbed_light_that_frees_the_carrier_eV": {"HSE06": 4.94, "DD-r²SCAN": 5.74, "HISS": 5.69, "r²SCAN": 4.39}, "doubts_on_the_cross_section": "In HSE06 the capture releases over three times its relaxation energy, where one vibration gives far too little, and other routes usually take over. An attractive centre often captures much faster through its hydrogen-like states.", "direct_multiphonon_cross_section_at_300_K_cm²": {"HSE06": "under 1e-24", "DD-r²SCAN": "under 1e-24", "HISS": "under 1e-24", "r²SCAN": 3e-22}, "in_HSE06": {"coupling_eV_per_u½Å": 0.052, "coupling_taken_at": "C_N–v_N(-1)", "Sommerfeld_factor_at_300_K": 41.0}}, "agreement_between_methods": {"the_level_lies": {"in the gap's upper half": "HSE06, DD-r²SCAN, HISS and r²SCAN"}, "the_lower_barrier_on_the_curves_is": {"the electron's": "HSE06, DD-r²SCAN, HISS and r²SCAN"}, "the_electron's_capture_is": {"inverted": "HSE06, DD-r²SCAN, HISS and r²SCAN"}, "the_hole's_capture_is": {"inverted": "HSE06, DD-r²SCAN, HISS and r²SCAN"}, "range_of_λ_among_the_hybrids_as_percent_of_its_mean": 12}, "atoms_in_HSE06": {"orbital_that_takes_the_carrier": "By Löwdin's projections at x = 0.5 and one k-point, which can make like atoms differ, it has 35% on Si3 (mostly p), 15% on Si2 (mostly p), 12% on Si1 (mostly p), 7% on N3 (mostly p) and 6% on N4 (mostly p), and 3% on the half of the atoms that is furthest from the defect.", "bonds_and_near_distances_that_change_most_Å_from_-1_to_-2": ["Si1–Si3 2.913 → 2.510", "Si1–N4 1.781 → 1.988", "Si1–Si2 2.571 → 2.415", "Si3–Si2 2.999 → 3.087", "Si1–N1 1.786 → 1.856", "Si1–N2 1.786 → 1.856", "Si3–N5 1.751 → 1.789", "Si3–N6 1.751 → 1.789"], "shortest_distances_between_a_vacancy's_neighbours_Å": ["Si–Si 2.57 → 2.42 (3.00 in the perfect crystal)", "Si–Si 2.91 → 2.51 (3.00 in the perfect crystal)", "Si–Si 3.00 → 3.09 (3.00 in the perfect crystal)"], "columns": "atom | place at x = 0, in Å from the defect's middle | move to x = 1, in Å | moments at x = 0 and 1, in μB | Bader charges likewise", "nearest_atoms": ["C1 | 0.66 -1.09 0.00 | -0.04 -0.04 0.00 | 0.01 0.00 | -2.81 -2.83", "Si1 | -1.93 1.92 0.00 | 0.30 -0.09 0.00 | 0.11 0.00 | 2.19 2.07", "Si2 | -1.01 -0.48 0.00 | -0.05 -0.04 0.00 | 0.13 0.00 | 2.48 2.25", "Si3 | 0.98 1.76 0.00 | -0.10 0.11 0.00 | 0.36 0.00 | 2.33 1.97", "Si4 | 1.51 -1.72 -1.44 | -0.01 0.00 0.01 | 0.00 0.00 | 3.11 3.10", "Si5 | 1.51 -1.72 1.44 | -0.01 0.00 -0.01 | 0.00 0.00 | 3.11 3.11", "N1 | -2.00 3.01 1.42 | 0.06 -0.02 0.00 | 0.00 0.00 | -2.38 -2.37", "N2 | -2.00 3.01 -1.42 | 0.06 -0.02 0.00 | 0.00 0.00 | -2.38 -2.37", "N3 | 0.83 3.52 0.00 | 0.14 0.12 0.00 | 0.08 0.00 | -2.38 -2.41", "N4 | -3.53 1.14 0.00 | 0.04 0.00 0.00 | 0.05 0.00 | -2.38 -2.35", "N5 | 1.84 1.39 1.48 | -0.03 0.01 -0.02 | 0.04 0.00 | -2.40 -2.40", "N6 | 1.84 1.39 -1.48 | -0.03 0.01 0.03 | 0.04 0.00 | -2.40 -2.40"]}, "curves_in_HSE06": {"columns": "x | Q in u½Å | the cell's energy in eV above its own minimum, of C_N–v_N(-1) | of C_N–v_N(-2). Brackets mark a point that the curve leaves out, as one charge's electrons are changing their state there or before it, and a dash one that wasn't obtained.", "points": ["-1.59 | -3.76 | 2.608 | (4.756)", "-1.20 | -2.84 | 1.419 | (3.387)", "-0.82 | -1.93 | 0.622 | 2.372", "-0.41 | -0.96 | 0.145 | 1.541", "0.00 | 0.00 | 0.000 | 0.866", "0.25 | 0.59 | 0.053 | 0.520", "0.50 | 1.18 | 0.214 | 0.247", "0.75 | 1.77 | 0.486 | 0.066", "1.00 | 2.36 | 0.875 | 0.000", "1.37 | 3.23 | 1.665 | 0.170", "1.69 | 3.98 | (2.452) | 0.630", "1.99 | 4.70 | – | 1.431", "2.29 | 5.41 | – | 2.634"]}, "host_crystal": {"primitive_cell_Å": ["0.0000 0.0000 -2.9061", "3.8027 -6.5865 0.0000", "-7.6055 0.0000 0.0000"], "supercell_matrix": [[0, 2, 1], [0, 1, -1], [-4, -1, 0]], "nearest_image_Å": 13.2, "means_over_directions_in_r²SCAN": {"optical_permittivity": 4.02, "static_permittivity": 7.75, "mean_longitudinal_optical_phonon_meV": 130}, "masses_of_one_band_and_valley_in_HSE06": {"electron": {"density_of_states": 0.71, "harmonic_mean": 0.47}, "hole": {"density_of_states": 1.0, "harmonic_mean": 0.96}}}, "notes_on_the_results": {"notes_with_values_in_HSE06_unless_they_name_another_method": ["This C_N–v_N(-2) lies 0.13 eV above the lowest that was found at that charge, which lies on site 2 of N's 2 kinds (3 Si at a mean 1.74 Å in the crystal) and site 2 of N's 2 kinds (3 Si at a mean 1.74 Å in the crystal). The level between the two charges' lowest states, which needs a change of site, is at 3.74 eV from the valence band's edge.", "In the search for starts this pair at -2 lay above its separated parts at every Fermi level, so there it isn't bound, and would last only while they can't move."]}, "run_times": ["HSE06 relaxation and search for lower electronic states in our DFT code, 4 runs (167 atoms): 16 to 22 s each on one H100.", "HSE06 in our DFT code: both charges' relaxations, the points of both curves, and the searches for lower electronic states (167 atoms): 111 s on one H100.", "HSE06 relaxation of the perfect supercell, and band edges in the primitive cell, in our DFT code (168 atoms): 27 s on one H200.", "HSE06 electron–phonon couplings with the band edges in our DFT code (167 atoms): 100 s on one H100.", "DD-r²SCAN in our DFT code: both charges' relaxations, the points of both curves, and the searches for lower electronic states (167 atoms): 142 s on one H100.", "DD-r²SCAN relaxation of the perfect supercell, and band edges in the primitive cell, in our DFT code (168 atoms): 17 s on one H200.", "HISS in our DFT code: both charges' relaxations, the points of both curves, and the searches for lower electronic states (167 atoms): 160 s on one H100.", "HISS relaxation of the perfect supercell, and band edges in the primitive cell, in our DFT code (168 atoms): 37 s on one H200.", "r²SCAN in our DFT code: both charges' relaxations, the points of both curves, and the searches for lower electronic states (167 atoms): 568 s on 32 vCPUs (AMD EPYC 9755).", "r²SCAN relaxation of the perfect supercell, and band edges in the primitive cell, in our DFT code (168 atoms): 12 s on 32 vCPUs (AMD EPYC)."]}